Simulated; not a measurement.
{"formula": "Sr5LaAg6", "space_group": "Immm", "property": "plasma frequency and Fermi velocity", "method": {"name": "r²SCAN", "program": "The DFT code and BoltzTraP2 26.3.1", "known_error": "In our tests on 28 metals, its plasma frequencies missed the measured ones by 13% in the median and were mostly too high, most of all in the magnets Fe and FeSn, at 1.7 and 2.6 times the measured."}, "notes": ["BoltzTraP2 interpolated the bands from 1734 irreducible k-points. The sums over the Fermi surface are at 300 K, without spin–orbit coupling. The plasma frequency is Drude's, unscreened. All electrons are taken to have one mean free path λ, which isn't calculated. Correlations that make electrons heavier are left out."], "structure": {"cell": {"a": 5.506, "b": 7.709, "c": 16.494}, "sites": [["Sr", "2a", 0, 0, 0], ["Sr", "4i", 0, 0, 0.3291], ["Sr", "4j", 0.5, 0, 0.1632], ["La", "2d", 0.5, 0, 0.5], ["Ag", "4h", 0, 0.2266, 0.5], ["Ag", "8l", 0, 0.2601, 0.1613]], "relaxed_in": "r²SCAN", "starting_structure": "a calculated one from the Alexandria database"}, "values": {"plasma_frequency_eV": 3.97, "rms_fermi_velocity_1e5_m_per_s": 4.94, "resistivity_times_mean_free_path_1e-16_ohm_m2": 16.3, "lowest_plasma_frequency_eV": 3.54, "highest_plasma_frequency_eV": 4.17, "resistivity_times_mean_free_path_along_best_axis_1e-16_ohm_m2": 14.6, "resistivity_times_mean_free_path_along_worst_axis_1e-16_ohm_m2": 19.9}, "ground_state": {"method": "r²SCAN", "program": "dft", "energy_above_hull_meV_per_atom": 48, "magnetic_order": "none"}, "notes_on_the_results": {"notes": ["The plasma frequency is 4.17 eV along b, 4.16 along a and 3.54 along c, with a root mean square of 3.97. On their own k-mesh, these sums have 0.72 states per eV and atom at the Fermi level.", "The resistivity times λ is 14.6 × 10⁻¹⁶ Ω m² along b, 15.2 along a and 19.9 along c, with a harmonic mean of 16.3."]}, "run_times": {"this_property": ["r²SCAN single point with band energies, 10 runs (12 atoms, 135 k-points): from 7 s (bands at 42 k-points) to 95 s (bands at 711 k-points) on 16 vCPUs, summing to 7.7 min.", "BoltzTraP2, band interpolation and Boltzmann transport, 5 runs (12 atoms, 8 bands): from 3 s (42 irreducible k-points) to 15 s (1,734 irreducible k-points) on 4 vCPUs (Intel Xeon), summing to 30 s.", "Together these used 2.1 vCPU-hours."]}}